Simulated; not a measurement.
{"formula": "Y2MgAu4Al3", "space_group": "P-4m2", "property": "plasma frequency and Fermi velocity", "method": {"name": "r²SCAN", "program": "The DFT code and BoltzTraP2 26.3.1", "known_error": "In our tests on 28 metals, its plasma frequencies missed the measured ones by 13% in the median and were mostly too high, most of all in the magnets Fe and FeSn, at 1.7 and 2.6 times the measured."}, "notes": ["BoltzTraP2 interpolated the bands from 4464 irreducible k-points. The sums over the Fermi surface are at 300 K, without spin–orbit coupling. The plasma frequency is Drude's, unscreened. All electrons are taken to have one mean free path λ, which isn't calculated. Correlations that make electrons heavier are left out."], "values": {"plasma_frequency_eV": 4.83, "rms_fermi_velocity_1e5_m_per_s": 6.2, "resistivity_times_mean_free_path_1e-16_ohm_m2": 13.7, "lowest_plasma_frequency_eV": 3.91, "highest_plasma_frequency_eV": 5.22, "resistivity_times_mean_free_path_along_best_axis_1e-16_ohm_m2": 11.7, "resistivity_times_mean_free_path_along_worst_axis_1e-16_ohm_m2": 20.8}, "structure": {"cell": {"a": 4.355, "c": 10.536}, "sites": [["Y", "2g", 0, 0.5, 0.2568], ["Mg", "1a", 0, 0, 0], ["Au", "1c", 0.5, 0.5, 0.5], ["Au", "1d", 0, 0, 0.5], ["Au", "2g", 0, 0.5, 0.8607], ["Al", "1b", 0.5, 0.5, 0], ["Al", "2g", 0, 0.5, 0.6289]], "relaxed_in": "r²SCAN", "starting_structure": "a calculated one from the Alexandria database"}, "ground_state": {"method": "r²SCAN", "program": "dft", "energy_above_hull_meV_per_atom": 44, "magnetic_order": "none"}, "notes_on_the_results": {"notes": ["The plasma frequency is 5.22 eV in the ab plane and 3.91 along c, with a root mean square of 4.83. On their own k-mesh, these sums have 0.46 states per eV and atom at the Fermi level.", "The resistivity times λ is 11.7 × 10⁻¹⁶ Ω m² in the ab plane and 20.8 along c, with a harmonic mean of 13.7."]}, "run_times": {"this_property": ["r²SCAN single point with band energies (10 atoms, 256 k-points, bands at 50 k-points): 22 s on 4 vCPUs (AMD EPYC).", "r²SCAN single point with band energies, 14 runs (10 atoms, 256 k-points): from 16 s (bands at 115 k-points) to 43 s (bands at 1,116 k-points) on 16 vCPUs (AMD EPYC), summing to 6.5 min.", "BoltzTraP2, band interpolation and Boltzmann transport, 5 runs (10 atoms): from 8 s (7 bands, 50 irreducible k-points) to 35 s (8 bands, 1,650 irreducible k-points) on 4 vCPUs (AMD EPYC), summing to 78 s.", "BoltzTraP2, band interpolation and Boltzmann transport (10 atoms, 8 bands, 4,464 irreducible k-points): 89 s on 32 vCPUs (Intel Xeon).", "Together these used 2.6 vCPU-hours."]}}